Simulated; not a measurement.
{"property": "capture of carriers at a defect's level", "host": "bixbyite In₂O₃", "formula": "In2O3", "space_group": "Ia-3", "defect": "Si on a site of In next to an interstitial O", "symbol": "Si_In–O_i", "level": "(+2/+1)", "lies_on": "site 2 of In's 2 kinds (6 O at a mean 2.19 Å in the crystal)", "series": ["Capture at the levels of Si_In–O_i in bixbyite In₂O₃", "Capture at the (+2/+1) level of Si_In in bixbyite In₂O₃, alone and with a neighbouring defect", "Capture at the (+2/+1) level of O_i in bixbyite In₂O₃, alone and with a neighbouring defect"], "method": "Every value is calculated by DFT, and not measured, in our plane-wave PAW DFT code. Each is under its method's name: the screened hybrid HSE06; DD-r²SCAN, which is r²SCAN with a share of 1/ε∞ = 0.232 of unscreened exact exchange; the middle-range hybrid HISS; or plain r²SCAN, whose gap is too narrow. The cell has 160 sites, on r²SCAN's lattice, with one mean-value k-point and smooth cutoffs centred on 510 eV (HSE06 and HISS) and 540 eV (DD-r²SCAN and r²SCAN). Each charge's start came from a search of many sites, shapes and spins in r²SCAN and HSE06, on an earlier build. HSE06 relaxed those starts. To find two states that a downhill path joins, one charge's structure is then given the other charge and relaxed. Each method relaxed both states at those spins, and followed each along the line through the minima, with closed shells kept unpolarised. Lower electronic states were searched for at both minima's structures, and not at the other points. The points take a looser SCF tolerance than the default, which moved a test's energy by under 0.2 meV. Where the carrier leaves its orbital on the defect, the difference of the two curves is extended as a straight line. Levels have Kumagai and Oba's correction (Phys. Rev. B 89, 195205), and count from that method's own band edges. The ions beyond the cell are added, as a second vibration that a point charge displaces, to the relaxation energies, Huang–Rhys factors, light, barriers and cross-sections. Cross-sections follow Alkauskas, Yan and Van de Walle (Phys. Rev. B 90, 075202), on each method's anharmonic curves. All take HSE06's electron–phonon coupling with the bands within 26 meV of the edge, uncorrected for the cell's charge, and a point charge's Sommerfeld factor at HSE06's harmonic mean mass. That analysis is by our own code. There is no spin–orbit coupling, dispersion term, vibrational entropy or narrowing of the gap by vibrations.", "lab_check": {"result": "This kind missed most of the marks that were set before it was compared with measurements. Only its levels passed. The figures are HSE06's, mostly for Si, Ge and GaN, and no gate oxide or silicon nitride was checked.", "levels": "Passed in HSE06 and DD-r²SCAN, and missed in the other two. 55 of 57 were found, and missed by 0.13 eV on average (10% of the gap), and by up to 0.67. DD-r²SCAN's missed by 0.13, HISS's by 0.18 and r²SCAN's by 0.28. Differences within a host missed by 0.14 eV, which is 90% of their mean size, though those over 0.2 eV had the right sign in 93% of pairs. The only three in oxides (Ga₂O₃ and ZnO) were all about 0.4 eV too shallow (34 to 71% of their depth). HSE06's gaps of GaN and AlN are 8% too narrow, and the other hybrids' 5 to 16% too wide. Oxides' gaps may be further off.", "relaxation_energies": "Missed. 20 were too large by 0.17 eV on average (53% of the measured mean), as an offset and not a factor, and the other hybrids' were larger still. In GaN about 0.07 eV of that comes from how the measured ones are defined. Changes within a host were good to 28%, and those over 0.1 eV had the right sign in 96% of pairs. Ten phonon energies were 37% too low, largely as they leave out the ions beyond the cell.", "light": "Missed. All 16 energies were too low, by 0.45 eV on average (17%; DD-r²SCAN's missed by 12% and HISS's by 11%) and by up to 1.3 in ZnO, though changes over 0.2 eV within a host all had the right sign. Ten widths in GaN were within 11% on average, but their order was unreliable.", "cross_sections": "Missed badly. 30 of 44 got a value. The 16 that release under three times their relaxation energy were off by a median factor of 10, and by up to 10⁵. The other 14 were off by a median factor of about 6,000, and by up to 10¹⁰ or more, nearly all too low, as were all 7 at attractive centres.", "barriers": "Missed. The cross-sections' own had a value for only 11, which missed by 0.02 eV on average, or as much as their size. Of the 16 classical barriers on the curves, 8 were under 0.1 eV, and the rest were 0.12 to 2.3 eV. So a high barrier or a small cross-section here doesn't show that the real capture is slow."}, "known_error": "A random sample, of 69 levels of 25 defects, was repeated in HSE06 in a cell about twice as large, at one k-point. In gaps over 2 eV the levels moved by 0.3% of the gap on average, the relaxation energies by 1.5% of their mean and the barriers by 5% of theirs. In narrower gaps those were 1.3%, 7% and 27%, the last mostly in a few cases. Cross-sections typically moved under twofold, but at worst by over 10⁵ (in Ge). By the later, fuller set of those repeats, about one in nine distances between the minima, and one in seven Huang–Rhys factors, moved by 10% or more. Searching 26 crossings in all coordinates changed their barriers by about 20% of their mean, and lowered 5 by over 0.1 eV. In a small cell, VASP's HSE06 repeated 172 sums of the two relaxation energies to 0.3% of their mean in the wider gaps, and to 0.5% in the narrower. In one more it ended in another electronic state, and was 55% higher. A barrier that rests on an extended curve is rough. Searching 61 defects again, with three times the random moves, found a lower state at 7 of their 183 stable charges (4%).", "definitions": "Q is the mass-weighted distance along the straight line from the higher charge's minimum (x = 0) to the lower's (x = 1). A charge's relaxation energy is its energy at the other's structure above its own minimum. Its phonon energy is from the cell's curvature along Q about that minimum, and its Huang–Rhys factor counts the phonons in its relaxation. A barrier on the curves is the least classical energy at which the two states meet, with the carrier at its band's edge. Tunnelling or a crossing off the line can make a real activation energy far lower, and a repulsive centre's field adds to it. Marcus's is (released − λ)²/4λ, for the mean relaxation energy λ, where the two are within twofold. A capture is inverted if it releases more than the final charge's relaxation energy. Light's energies are vertical ones, between the level and that band's edge. They're given where they lie in the gap and both charges keep the carrier on the defect, and don't show that it glows. A width is at half height, for a Gaussian. It takes one vibration along the line for all those in the cell, and so is narrower than they would give wherever soft and stiff ones both take part. A cross-section is for direct capture by many phonons alone, into one final structure, and is the coefficient over √(3kT/m), with the density-of-states mass. It leaves out capture through excited or hydrogen-like states, other vibrations, Auger capture and light, so a real one can be far larger. The carrier is taken to be in its band, though many oxides trap holes by themselves. A host's atom between the sites, with an empty site beside it, has sometimes just swung aside by about 1 Å, with its bonds whole. A small v is a vacancy.", "notes_with_values_in_HSE06_unless_they_name_another_method": ["In this host HSE06 traps a hole with no defect, about 0.12 eV from its band's edge. So a defect binds one only by as much as its level is deeper than that.", "Some of these results are doubtful; see the notes after them."], "band_gap_eV": {"HSE06": 2.6, "DD-r²SCAN": 3.52, "HISS": 3.55, "r²SCAN": 1.67}, "level_above_valence_band_eV": {"HSE06": 0.72, "DD-r²SCAN": 1.03, "HISS": 0.99, "r²SCAN": 0.04}, "distance_between_the_minima_u½Å": {"HSE06": 3.02, "DD-r²SCAN": 5.51, "HISS": 5.85, "r²SCAN": 2.5}, "longest_move_of_an_atom_Å": {"HSE06": 0.24, "DD-r²SCAN": 0.62, "HISS": 0.64, "r²SCAN": 0.19}, "part_of_each_relaxation_energy_from_ions_beyond_the_cell_eV": 0.22, "states": [{"charge": 2, "net_spin_μB": 1, "structure_in_HSE06": "One O lies between the sites, with 1 O at 1.31 Å and 1 Si at 1.87 Å. One Si lies 0.34 Å from a 6-fold site of In, with 6 O at 1.73 to 1.92 Å. Those two atoms are 1.87 Å apart.", "relaxation_is_a_rough_one_from_an_extended_curve_in": "r²SCAN", "relaxation_energy_eV": {"HSE06": 1.05, "DD-r²SCAN": 1.07, "HISS": 1.24, "r²SCAN": 0.72}, "phonon_energy_meV": {"HSE06": 31, "DD-r²SCAN": 29, "HISS": 28, "r²SCAN": 27}, "Huang_Rhys_factor": {"HSE06": 30.0, "DD-r²SCAN": 33.0, "HISS": 40.0, "r²SCAN": 22.0}}, {"charge": 1, "net_spin_μB": 0, "structure_in_HSE06": "One O lies between the sites, with 1 O at 1.44 Å, 1 Si at 1.77 Å and 1 In at 2.46 Å. One Si lies on a 6-fold site of In, with 6 O at 1.76 to 2.04 Å. Those two atoms are 1.77 Å apart.", "relaxation_energy_eV": {"HSE06": 1.4, "DD-r²SCAN": 1.62, "HISS": 1.78, "r²SCAN": 1.01}, "phonon_energy_meV": {"HSE06": 33, "DD-r²SCAN": 23, "HISS": 23, "r²SCAN": 32}, "Huang_Rhys_factor": {"HSE06": 38.0, "DD-r²SCAN": 65.0, "HISS": 71.0, "r²SCAN": 27.0}}], "electron_capture": {"reaction": "Si_In–O_i(+2) + e⁻ → Si_In–O_i(+1)", "centre": "attractive", "energy_released_eV": {"HSE06": 1.89, "DD-r²SCAN": 2.49, "HISS": 2.56, "r²SCAN": 1.63}, "barrier_on_the_curves_eV": {"HSE06": 0.04, "r²SCAN": 0.08}, "Marcus's_barrier_eV": {"HSE06": 0.09, "DD-r²SCAN": 0.24, "HISS": 0.18, "r²SCAN": 0.17}, "emitted_light_eV": {"HSE06": 0.49, "DD-r²SCAN": 0.87, "HISS": 0.78, "r²SCAN": 0.63}, "its_width_at_0_K_eV": {"DD-r²SCAN": 0.44, "HISS": 0.45}, "doubts_on_the_cross_section": "An attractive centre often captures much faster through its hydrogen-like states.", "direct_multiphonon_cross_section_at_300_K_cm²": {"HSE06": 3.9e-16, "r²SCAN": 1.1e-16}, "in_HSE06": {"coupling_eV_per_u½Å": 0.0028, "coupling_taken_at": "Si_In–O_i(+1)", "Sommerfeld_factor_at_300_K": 14.0, "coefficient_at_300_K_cm³_per_s": 9.7e-09, "cross_section_cm²": {"150 K": 5.3e-16, "450 K": 3.2e-16}, "its_activation_energy_near_300_K_eV": -0.01}}, "hole_capture": {"reaction": "Si_In–O_i(+1) + h⁺ → Si_In–O_i(+2)", "centre": "repulsive", "energy_released_eV": {"HSE06": 0.72, "DD-r²SCAN": 1.03, "HISS": 0.99, "r²SCAN": 0.04}, "barrier_rests_on_an_extended_curve_in": "HISS and r²SCAN", "barrier_on_the_curves_eV": {"HSE06": 0.04, "DD-r²SCAN": 0.0, "HISS": 0.06}, "Marcus's_barrier_eV": {"HSE06": 0.05, "DD-r²SCAN": 0.02, "HISS": 0.05, "r²SCAN": 0.2}, "absorbed_light_that_frees_the_carrier_eV": {"HSE06": 2.12, "DD-r²SCAN": 2.65, "HISS": 2.76, "r²SCAN": 1.04}, "doubts_on_the_cross_section": "A point charge overstates the repulsion of so heavy or weakly screened a carrier.", "direct_multiphonon_cross_section_at_300_K_cm²": {"HSE06": 2.2e-20, "r²SCAN": 4.9e-23}, "in_HSE06": {"coupling_eV_per_u½Å": 0.023, "coupling_taken_at": "Si_In–O_i(+2)", "Sommerfeld_factor_at_300_K": 3.1e-06, "coefficient_at_300_K_cm³_per_s": 1.1e-13, "cross_section_cm²": {"150 K": 3.4e-22, "450 K": 1.5e-19}, "its_activation_energy_near_300_K_eV": 0.14}}, "agreement_between_methods": {"the_level_lies": {"in the gap's lower half": "HSE06, DD-r²SCAN, HISS and r²SCAN"}, "the_lower_barrier_on_the_curves_is": {"neither, within 0.05 eV or both too high": "HSE06", "the hole's": "DD-r²SCAN and HISS", "the electron's": "r²SCAN"}, "the_electron's_capture_is": {"inverted": "HSE06, DD-r²SCAN, HISS and r²SCAN"}, "the_hole's_capture_is": {"not inverted": "HSE06, DD-r²SCAN, HISS and r²SCAN"}, "range_of_λ_among_the_hybrids_as_percent_of_its_mean": 21}, "atoms_in_HSE06": {"orbital_that_takes_the_carrier": "By Löwdin's projections at x = 0.5 and one k-point, which can make like atoms differ, it has 46% on O1 (mostly p), 26% on O2 (mostly p) and 9% on O5 (mostly p), and 1% on the half of the atoms that is furthest from the defect.", "bonds_and_near_distances_that_change_most_Å_from_+2_to_+1": ["In2–O2 2.495 → 2.239", "In3–O5 2.762 → 2.561", "In5–O4 2.671 → 2.510", "In1–O1 2.599 → 2.459", "In4–O2 2.312 → 2.172", "O1–O2 1.308 → 1.438"], "columns": "atom | place at x = 0, in Å from the defect's middle | move to x = 1, in Å | moments at x = 0 and 1, in μB | Bader charges likewise", "nearest_atoms": ["Si1 | 0.68 -0.14 0.64 | -0.10 0.09 -0.07 | 0.01 0.00 | 3.27 3.26", "O1 | -0.68 0.14 -0.64 | 0.00 -0.04 -0.04 | 0.49 0.00 | -0.43 -0.83", "O2 | -1.44 -0.87 -0.99 | 0.04 -0.22 -0.08 | 0.34 0.00 | -0.48 -0.73", "O3 | 1.90 -0.77 1.69 | -0.07 0.07 -0.05 | 0.00 0.00 | -1.48 -1.48", "O4 | 1.57 1.10 -0.24 | -0.04 0.07 -0.05 | 0.01 0.00 | -1.45 -1.45", "O5 | -0.27 1.09 1.49 | -0.05 0.10 -0.02 | 0.06 0.00 | -1.44 -1.46", "O6 | 1.32 -1.34 -0.71 | 0.09 0.00 -0.07 | 0.01 0.00 | -1.40 -1.37", "O7 | -0.53 -1.36 1.50 | -0.06 0.05 0.04 | 0.00 0.00 | -1.40 -1.39", "In1 | -2.25 0.28 -2.70 | 0.07 -0.04 0.09 | 0.00 0.00 | 1.99 2.01", "O8 | -3.10 1.31 -1.02 | -0.01 -0.02 0.02 | 0.00 0.00 | -1.30 -1.30", "In2 | 0.12 -2.43 -2.14 | -0.04 0.05 0.01 | 0.01 0.00 | 1.96 1.98", "In3 | -2.16 2.74 0.33 | 0.07 -0.08 0.01 | 0.00 0.00 | 1.97 1.98", "In4 | -2.09 -2.51 0.49 | -0.02 0.06 -0.04 | 0.01 0.00 | 1.98 1.99", "In5 | 0.71 2.73 -2.18 | 0.02 -0.05 0.04 | 0.00 0.00 | 1.97 1.97"]}, "curves_in_HSE06": {"columns": "x | Q in u½Å | the cell's energy in eV above its own minimum, of Si_In–O_i(+2) | of Si_In–O_i(+1). Brackets mark a point that the curve leaves out, as one charge's electrons are changing their state there or before it, and a dash one that wasn't obtained.", "points": ["-1.51 | -4.57 | 2.599 | –", "-1.12 | -3.38 | 1.404 | (4.357)", "-0.74 | -2.25 | 0.609 | (3.258)", "-0.38 | -1.14 | 0.152 | 2.190", "0.00 | 0.00 | 0.000 | 1.180", "0.25 | 0.76 | 0.062 | 0.670", "0.50 | 1.51 | 0.239 | 0.300", "0.75 | 2.27 | 0.509 | 0.076", "1.00 | 3.02 | 0.831 | 0.000", "1.34 | 4.05 | (1.190) | 0.144", "1.69 | 5.12 | – | 0.607", "2.04 | 6.18 | – | 1.410", "2.41 | 7.27 | – | 2.612"]}, "host_crystal": {"primitive_cell_Å": ["5.0785 5.0785 5.0785", "5.0785 -5.0785 -5.0785", "-5.0785 5.0785 -5.0785"], "supercell_matrix": [[-1, 1, 0], [-1, -1, -2], [-1, -2, -1]], "nearest_image_Å": 14.4, "means_over_directions_in_r²SCAN": {"optical_permittivity": 4.31, "static_permittivity": 10.5, "mean_longitudinal_optical_phonon_meV": 70}, "masses_of_one_band_and_valley_in_HSE06": {"electron": {"density_of_states": 0.22, "harmonic_mean": 0.22}, "hole": {"density_of_states": 5.0, "harmonic_mean": 4.4}}}, "notes_on_the_results": {"notes_with_values_in_HSE06_unless_they_name_another_method": ["This Si_In–O_i(+1) lies 0.06 eV above the lowest that was found at that charge. The level between the two charges' lowest states is at 0.66 eV from the valence band's edge.", "In DD-r²SCAN and HISS an atom ended over 0.25 Å from its start, so the values are for another structure than HSE06's.", "In DD-r²SCAN the carrier moves to other atoms on the way to the valence band, and the curves follow it. Its first orbital might give a lower barrier.", "In DD-r²SCAN and HISS an atom moves by over 0.6 Å, so one straight vibration describes the change only roughly.", "In HISS the carrier changes its orbital on the defect between the minima. The curves keep to one orbital, so barriers beyond that change are less sure."]}, "run_times": ["HSE06 relaxation and search for lower electronic states in our DFT code, 3 runs (161 atoms): 25 to 34 s each on one H100.", "HSE06 in our DFT code: both charges' relaxations, the points of both curves, and the searches for lower electronic states (161 atoms): 192 s on one H100.", "HSE06 relaxation of the perfect supercell, and band edges in the primitive cell, in our DFT code (160 atoms): 18 s on one H200.", "HSE06 electron–phonon couplings with the band edges in our DFT code (161 atoms): 218 s on one H100.", "DD-r²SCAN in our DFT code: both charges' relaxations, the points of both curves, and the searches for lower electronic states (161 atoms): 335 s on one H100.", "DD-r²SCAN relaxation of the perfect supercell, and band edges in the primitive cell, in our DFT code (160 atoms): 17 s on one H100.", "HISS in our DFT code: both charges' relaxations, the points of both curves, and the searches for lower electronic states (161 atoms): 323 s on one H100.", "HISS relaxation of the perfect supercell, and band edges in the primitive cell, in our DFT code (160 atoms): 38 s on one H200.", "r²SCAN in our DFT code: both charges' relaxations, the points of both curves, and the searches for lower electronic states (161 atoms): 832 s on 32 vCPUs (Intel Xeon 6975P-C).", "r²SCAN relaxation of the perfect supercell, and band edges in the primitive cell, in our DFT code (160 atoms): 28 s on 32 vCPUs (AMD EPYC)."]}